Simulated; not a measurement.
{"formula": "Ta4AlC3", "space_group": "P6_3/mmc", "property": "the elastic constants, and the bulk, shear and Young's moduli", "method": {"name": "small strains, starting from the crystal as relaxed in rev-vdW-DF2", "program": "VASP 6.6.1", "run_in": "rev-vdW-DF2", "as_run": ["VASP strained the relaxed crystal, in rev-vdW-DF2."], "in_general": "The cell is strained slightly along each independent direction, its atoms are relaxed, and the elastic constants are read from the stresses, in the ground state's own method and magnetic order. The moduli are Hill's means for a dense polycrystal at 0 K. They say how a perfect crystal gives at first, and nothing of when it yields or breaks. Our DFT code, VASP or ABINIT gives the forces and stresses, and our own scripts fit the constants to them. Outside our DFT code they also relax the atoms, and they correct VASP's stress for its cutoff.", "caveats": ["Two forms have this group. This is α, of the Ti₄AlN₃ type, and β is calculated apart."]}, "notes": ["VASP strained the relaxed crystal, in rev-vdW-DF2."], "caution": "Some of these results are doubtful; see the notes after them.", "structure": {"cell": {"a": 3.126, "c": 24.17}, "sites": [["Ta", "4e", 0, 0, 0.1576], ["Ta", "4f", "1/3", "2/3", 0.0551], ["Al", "2c", "1/3", "2/3", 0.25], ["C", "2a", 0, 0, 0], ["C", "4f", "1/3", "2/3", 0.6081]], "relaxed_in": "rev-vdW-DF2", "starting_structure": "a measured one from the Crystallography Open Database"}, "values": {"bulk_modulus_in_GPa": 242, "shear_modulus_in_GPa": 154, "Young's_modulus_in_GPa": 382}, "notes_on_the_results": {"notes": ["Elastic constants in GPa (atoms relaxed under strains of about 2%, x along a and y in the plane of a and b): C₁₁ = 450, C₁₂ = 152, C₁₃ = 150, C₃₃ = 379, C₄₄ = 177.", "A polycrystal, by Hill's mean: bulk modulus 242 GPa, shear modulus 154 GPa, Young's modulus 382 GPa, Poisson's ratio 0.24.", "A strain moves atoms by up to 0.07 Å, so a constant may depend on the strain's size."]}, "run_times": {"this_calculation": ["The learned potential PET-OMat, finite-difference Hessian to precondition DFT's relaxation, 5 runs (16 atoms): 7 to 10 s each on 4 vCPUs (Intel Xeon), summing to 45 s.", "VASP, rev-vdW-DF2 relaxation in a fixed cell for the elastic constants, 5 runs (16 atoms, 972 k-points): from 4.0 min (4 steps) to 44 min (3 steps) on 32 vCPUs, summing to 84 min.", "VASP, rev-vdW-DF2 single point for the elastic constants (16 atoms, 972 k-points): 12 min on 32 vCPUs (Intel Xeon).", "Together these used 52 vCPU-hours."]}}